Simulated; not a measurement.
{"title": "GeH₂C₄H₉* → GeH₃* + CH₂C(CH₃)₂(g), at the two atoms of one dimer (Si–GeH₂C₄H₉ and Si–H) on otherwise H-covered Si(001)-2×1", "sort": "β-hydride elimination", "process": "epitaxy on Si from the vapour, or its doping, pretreatment or contamination", "equation": "GeH₂C₄H₉* → GeH₃* + CH₂C(CH₃)₂(g)", "surface": "H-covered Si(001)-2×1: rows of dimers, eight to a cell. Each dangling bond bears H, except at the reacting site. The site is the two atoms of one dimer (Si and Si), of which the first bears GeH₂C₄H₉ and the second H. In the equation, * marks a group on the surface.", "series": [{"series": "β-hydride elimination, as the reaction changes (crystal: Si; face: (001)-2×1; cover of the other sites: H; site: the two atoms of one dimer; other atom's group: H)", "what_changes": "the reaction", "here": "GeH₂C₄H₉* → GeH₃* + CH₂C(CH₃)₂(g), at the two atoms of one dimer (Si–GeH₂C₄H₉ and Si–H)"}, {"series": "β-hydride elimination, as the crystal changes (reaction: GeH₂C₄H₉* → GeH₃* + CH₂C(CH₃)₂(g); face: (001)-2×1; cover of the other sites: H; site: the two atoms of one dimer; other atom's group: H)", "what_changes": "the crystal", "here": "Si, at the two atoms of one dimer (Si–GeH₂C₄H₉ and Si–H)"}, {"series": "β-hydride elimination, as the top layers change (reaction: GeH₂C₄H₉* → GeH₃* + CH₂C(CH₃)₂(g); crystal: Si; face: (001)-2×1; cover of the other sites: H; site: the two atoms of one dimer; other atom's group: H)", "what_changes": "the top layers", "here": "the crystal's own, at the two atoms of one dimer (Si–GeH₂C₄H₉ and Si–H)"}], "method": {"slab": "The slab has 7 atomic layers, and was built at the bulk's r²SCAN+rVV10 lattice constants. Its lowest two layers are held, as is the underside's ending of H. The top's reconstruction and cover were chosen, and weren't tested against others. For this record DFT relaxed all but the 64 held atoms of the slab's 175 (GeSi₁₁₂C₄H₅₈), in a periodic cell of 15.37 by 15.37 Å at 90° (2.36 nm²) that is 27.5 Å high. Any DFT that went into making the slab beforehand, as for its lattice constants, was done in our DFT code, another plane-wave PAW code.", "dft": "Plane-wave PAW DFT in VASP 6.6.1, with a cutoff of 500 eV, the single k-point (0.25, 0.25), Gaussian smearing of 0.02 eV and a dipole correction. Each gas is one molecule in a box, at the same cutoff. The PAW datasets are VASP's C_GW_new, Ge_d, H_GW and Si, whose projectors are applied in real space on slabs. Structures were converged on r²SCAN+rVV10's own forces, to 0.03 eV/Å unless a doubt says otherwise, by our optimiser, in which a learned potential only chooses the next point. Each energy is then a single point from a fresh start, with its total moment held at a whole number. Where a closed shell on a slab had orbitals that polarise easily, or a narrow gap, a start with opposed moments was tried too, and a triplet if that won, if the gap was narrow or, in r²SCAN+rVV10, if one atom had filled and empty levels close together. A molecule with a small gap was tried at other total moments. Other methods began from r²SCAN+rVV10's moments, and on a slab kept an open shell's total. The lowest state is given, and that search can miss a lower one. The values in HSE06-D3(BJ), rev-vdW-DF2 and RPBE are such single points on r²SCAN+rVV10's structures, and not those methods' own minima or saddles. RPBE has no dispersion term, so can put a state that dispersion binds, as it does a large adsorbed molecule, far too high. Short launches in RPBE start each run, seed its spins, and print the charges of r²SCAN+rVV10's orbitals, which they then hold still. Their energies and forces, of which VASP can warn, aren't used.", "search": "Paths were searched with the potential PET-MAD (PET-MAD-S 1.6, learned from r²SCAN without spin), with D3(BJ) added. From 1 choice of reacting atoms it relaxed 112 poses with the bonds half made, tried to climb from 21 of them to saddles, and drove the bonds from 10 other starts, and found 9 paths, repeats included. 3 of the lowest paths were then tried in DFT. A path, or another reaction altogether, may exist.", "zero_point_terms": "They are harmonic, from the vibrations of 17 atoms at and around the reacting bonds, with all the others held. Each is for r²SCAN+rVV10's own states, and needn't suit a method whose value is between others. DFT's are from central differences of 0.03 Å, which soften the turning of an X–H, so that a free H₂'s or HF's reads up to about 200i cm⁻¹. "}, "known_errors": ["Too few measurements were found to check this sort of step. Against 2 barriers to ethylene's leaving from ethyl groups on Si(001), with and without Ge, with zero-point terms added and the lowest of our mechanisms for each, r²SCAN+rVV10 was off by 0.06 eV on average (3% of their mean size), and too high in 1. On the same structures the error was 0.17 eV (9%) in HSE06-D3(BJ), 0.16 eV (8%) in rev-vdW-DF2, 0.59 eV (31%) in RPBE. Both references rest on desorption peaks with an assumed prefactor, and are uncertain by about 15%. These checks, and any counts of repeated searches, are from calculations in our DFT code, another code. On our DFT code's structures for 81 cases, VASP's barriers and energies differed from that code's by a mean 0.016 eV in r²SCAN+rVV10 (1.4% of their mean size), by 0.009 eV or less in HSE06-D3(BJ) and RPBE (under 1%), and by 0.031 eV in rev-vdW-DF2 (3%). In the 38 quickest of 64 cases that were repeated whole, r²SCAN+rVV10's values differed by a median 0.013 eV (1%). But three of those searches ended with another path or site, and had values up to fourfold, or 1.5 eV, apart.", "In 94 random steps of this kind, a second search with two to four times the tries found a path more than 0.1 eV lower, or one with no barrier, in 6, where barriers averaged 1.0 eV. Six slower ones hadn't ended, and neither search can find a mechanism that wasn't among its routes.", "In our DFT code, a finer k-mesh moved barriers and reaction energies by under 0.01 eV on average (under 1%), and by 0.17 eV at most.", "Energies are electronic ones, extrapolated to no smearing, with no zero-point, thermal or entropy terms and no spin–orbit coupling. They hold for this slab and coverage, and the slab's size wasn't varied for this case."], "reacting_bonds": {"where_the_product's_search_began": "the group's β H atom goes to the Ge atom that bore the alkyl", "bonds_to_form": ["H171–Ge160"], "bonds_to_break": ["C162–H171", "Ge160–C161"], "bonds_free_to_break_or_stay": ["Ge160–C162"]}, "outcome": "No path for this step was found, so the barrier is unknown. One search ended thus: “The search hadn't ended after 79 DFT calculations.” The product is the lowest that a separate search with the potential found, relaxed by DFT.", "values": [{"quantity": "barrier", "definition": "No path was found.", "eV": null}, {"quantity": "reaction energy", "definition": "The energy of the products apart less that of the surface before the step. It's negative where the step releases energy.", "eV": {"r²SCAN+rVV10": 1.23, "HSE06-D3(BJ)": 1.3, "rev-vdW-DF2": 1.14, "RPBE": 0.7}, "agreement": "The slab's 3 methods with dispersion agree on the sign, and span 0.16 eV, or 13% of r²SCAN+rVV10's value. RPBE, without dispersion, has the same sign as r²SCAN+rVV10.", "zero_point_term_to_add_eV": {"r²SCAN+rVV10": -0.18}}], "notes": ["HSE06-D3(BJ)'s exact exchange is on VASP's coarser grid (PRECFOCK = Fast). "], "states": {"about": "All of these are r²SCAN+rVV10's, unless a key names another method. An atom's number is its place in the cell, and a bonded neighbour is any atom within about 1.3 times the sum of the covalent radii, which at a saddle can be a mere contact. Energies count from the surface before the step, with any arriving gas far away. Stiff vibrations are the harmonic ones above 1300 cm⁻¹, of the atoms around the reacting bonds alone. A slab's gap and edges are those of the whole thin slab at its k-points, surface states and underside included, so they aren't the material's own. Those points omit Γ, so they can overstate even the slab's gap, and serve only to compare states. Where a molecule has no bound empty level, its LUMO is a state of its box. The dipole is the whole cell's, and is positive where its positive end is on top. Bader's charges are left out where their basins were doubtful, and on a slab with covalent bonds between like atoms, where their signs can mislead. Hirshfeld's are on another scale, and are usually several times smaller. ", "in_order": [{"state": "the surface before the step", "is": "a minimum", "energy_eV": 0.0, "lengths_Å": {"H171–Ge160": 3.08, "C162–H171": 1.1, "Ge160–C161": 1.96, "Ge160–C162": 2.97}, "bonded_neighbours_Å": {"Ge160": "H175 1.54, H174 1.54, C161 1.96, Si11 2.38", "C161": "H172 1.10, H173 1.10, C162 1.53, Ge160 1.96", "C162": "H171 1.10, C167 1.53, C163 1.53, C161 1.53", "H171": "C162 1.10"}, "hirshfeld_charges_e": {"Ge160": 0.21, "C161": -0.14, "C162": -0.02, "H171": 0.03}, "gap_eV": {"r²SCAN+rVV10": 1.97, "HSE06-D3(BJ)": 2.41}, "band_edges_from_the_vacuum_eV": {"r²SCAN+rVV10": {"highest_filled": -5.25, "lowest_empty": -3.28}, "HSE06-D3(BJ)": {"highest_filled": -5.49, "lowest_empty": -3.08}}, "dipole_e_Å": 0.37}, {"state": "the surface after the step", "is": "a minimum", "lengths_Å": {"H171–Ge160": 1.53}, "stiff_vibrations_per_cm": [2112, 2131, 2132], "bonded_neighbours_Å": {"Ge160": "H174 1.53, H171 1.53, H175 1.53, Si11 2.37", "H171": "Ge160 1.53"}, "hirshfeld_charges_e": {"Ge160": 0.17, "H171": -0.06}, "gap_eV": {"r²SCAN+rVV10": 1.97, "HSE06-D3(BJ)": 2.41}, "band_edges_from_the_vacuum_eV": {"r²SCAN+rVV10": {"highest_filled": -5.38, "lowest_empty": -3.41}, "HSE06-D3(BJ)": {"highest_filled": -5.64, "lowest_empty": -3.23}}, "dipole_e_Å": 0.2}, {"state": "the leaving gas", "is": "a molecule of C₄H₈", "bonded_neighbours_Å": {"C161": "H172 1.09, H173 1.09, C162 1.33", "C162": "C161 1.33, C167 1.50, C163 1.50"}, "hirshfeld_charges_e": {"C161": -0.12, "C162": 0.02}, "homo_lumo_gap_eV": {"r²SCAN+rVV10": 5.78, "HSE06-D3(BJ)": 6.17}}]}, "structures": {"about": "Positions in Å of the reacting groups and the atoms that hold them, with the vacuum along +z. The slab is periodic in its plane, so two bonded atoms may be printed a cell apart. The minima and saddles are r²SCAN+rVV10's.", "the surface before the step": "Si11 8.39 7.68 14.98; Ge160 7.43 7.84 17.15; C161 8.63 8.83 18.35; C162 8.11 9.06 19.77; C163 9.22 9.64 20.65; H164 8.88 9.80 21.67; H165 10.10 8.99 20.67; H166 9.54 10.61 20.25; C167 6.89 9.96 19.79; H168 6.55 10.14 20.82; H169 7.13 10.94 19.35; H170 6.05 9.54 19.23; H171 7.83 8.08 20.20; H172 9.57 8.26 18.37; H173 8.86 9.80 17.88; H174 6.08 8.56 16.98; H175 7.14 6.46 17.75", "the surface after the step": "Si11 8.41 7.69 14.98; Ge160 7.57 7.68 17.19; H171 8.03 6.44 17.95; H174 8.05 8.92 17.96; H175 6.04 7.70 17.18"}, "run_times": ["relaxations with the learned potential PET-MAD and D3(BJ) (175 atoms): 142 s on 8 vCPUs (AMD EPYC).", "search for the step's paths with the learned potential PET-MAD and D3(BJ) (175 atoms): 4,593 s on 16 vCPUs (AMD EPYC).", "r²SCAN+rVV10 relaxation in VASP, with the learned potential PET-MAD choosing the steps, 3 runs (163 to 175 atoms): 1,114 to 1,328 s each on 32 vCPUs (AMD EPYC, Intel Xeon).", "r²SCAN+rVV10 single point in VASP, after a rough start in RPBE, 3 runs (163 to 175 atoms): 655 to 891 s each on 32 vCPUs (AMD EPYC, Intel Xeon).", "r²SCAN+rVV10 search for saddles and their ends in VASP, with the learned potential PET-MAD choosing the steps (175 atoms): 87,031 s on 32 vCPUs (AMD EPYC).", "search for the lowest product with the learned potential PET-MAD and D3(BJ) (175 atoms): 369 s on 16 vCPUs (AMD EPYC).", "r²SCAN+rVV10 relaxation of a molecule in VASP, with the learned potential PET-MAD choosing the steps (12 atoms): 133 s on 8 vCPUs (AMD EPYC).", "r²SCAN+rVV10 single point of a molecule in VASP, after a rough start in RPBE (12 atoms): 127 s on 8 vCPUs (AMD EPYC).", "rev-vdW-DF2 single point of a molecule in VASP, after a rough start in RPBE (12 atoms): 45 s on 8 vCPUs (AMD EPYC).", "RPBE single point of a molecule in VASP, after a rough start in RPBE (12 atoms): 27 s on 8 vCPUs (AMD EPYC).", "HSE06-D3(BJ) single point of a molecule in VASP, after a rough start in RPBE (12 atoms): 38 s on 8 vCPUs (AMD EPYC).", "rev-vdW-DF2 single point in VASP, after a rough start in RPBE, 2 runs (163 to 175 atoms): 436 to 534 s each on 16 vCPUs (AMD EPYC).", "RPBE single point in VASP, after a rough start in RPBE, 2 runs (163 to 175 atoms): 385 to 461 s each on 16 vCPUs (AMD EPYC, Intel Xeon).", "HSE06-D3(BJ) single point in VASP, after a rough start in RPBE, 2 runs (163 to 175 atoms): 1,907 to 2,969 s each on 32 vCPUs (AMD EPYC, Intel Xeon).", "r²SCAN+rVV10 force constants by finite differences in VASP, 2 runs (163 to 175 atoms): 5,794 to 18,347 s each on 32 vCPUs (AMD EPYC).", "r²SCAN+rVV10 force constants by finite differences in VASP (12 atoms): 2,592 s on 8 vCPUs (AMD EPYC)."]}